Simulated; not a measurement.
{"formula": "HfZrFe10", "space_group": "Pmmm", "property": "magnetic ground state among collinear orders", "method": {"name": "r²SCAN", "program": "dft", "known_error": "On metals of V to Ni other than oxides and halides in our tests, it told rightly whether a magnet has a net moment or is an antiferromagnet in 82 of 96, made strong magnets' net moments 14% too large on average, and gave moments to 13 of 22 that have no magnetic order. Its competing phases and elements may have used any of our builds. Put on one zero, their energies agreed within 0.13 meV per atom in nine of ten, but about one magnetic run in fifty ended in another state."}, "notes": ["The moments are spins alone, and a site's is that within a sphere whose radius is about 0.4 of its atom's shortest bond.", "A label such as Fe1 counts that element's sites, in the structure's order.", "The values with spin–orbit coupling rest on a further run, with no atom moved and the spins started along c. All the others leave it out.", "Moments that are too large can reverse the polarisation's sign, as they do in iron.", "r²SCAN puts the magnetic metals Cr, Fe and Co too low in energy beside many of their compounds, so one that has been made can seem unstable, most of all where that element is among its competing phases.", "In our tests r²SCAN made most magnetic metals' net moments too large, a few by over half. A weak moment can be several times too large, and even a large one may not be real."], "caution": "Some of these results are doubtful; see the notes after them.", "values": {"magnetic_order": "ferrimagnetic", "kind_of_order_is_decided_in_this_method": true, "net_moment_μB_per_formula_unit": 22.73, "magnetisation_T": 1.6, "site_moments_μB": {"Hf": -0.51, "Zr": -0.62, "Fe1": 2.67, "Fe2": 2.61, "Fe3": 2.58, "Fe4": 2.57, "Fe5": 2.64}, "spin_polarisation_at_fermi_level_percent": -30, "with_spin_orbit": {"sizes_of_spin_moments_μB": {"Hf": 0.5, "Zr": 0.62, "Fe": {"from": 2.58, "to": 2.68}}, "net_spin_moment_μB_per_formula_unit": 22.97}, "without_it_on_the_same_k_points": {"sizes_of_spin_moments_μB": {"Hf": 0.51, "Zr": 0.62, "Fe": {"from": 2.58, "to": 2.69}}, "net_spin_moment_μB_per_formula_unit": 22.97}, "list_of_orders": [{"order": "parallel spins on Fe1, Fe2, Fe3, Fe4 and Fe5 with Hf and Zr opposed", "energy_meV_per_magnetic_atom": 0}, {"order": "spins opposed in all of the Fe2–Fe4 pairs at 2.43 Å, none of the Fe3–Fe5 pairs at 2.44 Å and none of the Fe1–Fe3 pairs at 2.45 Å", "energy_meV_per_magnetic_atom": 116}, {"order": "spins opposed in none of the Fe2–Fe4 pairs at 2.43 Å, none of the Fe3–Fe5 pairs at 2.44 Å and all of the Fe1–Fe3 pairs at 2.45 Å", "energy_meV_per_magnetic_atom": 116}]}, "structure": {"cell": {"a": 3.981, "b": 4.893, "c": 8.479}, "sites": [["Hf", "1a", 0, 0, 0], ["Zr", "1g", 0, 0.5, 0.5], ["Fe", "1d", 0.5, 0, 0.5], ["Fe", "1f", 0.5, 0.5, 0], ["Fe", "2q", 0, 0, 0.332], ["Fe", "2r", 0, 0.5, 0.1654], ["Fe", "4v", 0.5, 0.2491, 0.2483]], "relaxed_in": "r²SCAN", "starting_structure": "a calculated one from the Alexandria database"}, "ground_state": {"method": "r²SCAN", "program": "dft", "energy_above_hull_meV_per_atom": 101}, "notes_on_the_results": {"notes": ["By their coarse meshes of k-points, the list's energies can be several meV off.", "The polarisation is averaged over about 0.1 eV, and is negative since it favours the minority spin.", "This is the lowest state found from 36 collinear starts. The list's distances and energies, per Fe, are from rougher runs with fewer k-points, on the structure relaxed from parallel spins. With the two compared states relaxed and with the full k-points, the best other state whose large spins aren't parallel (spins opposed in none of the Fe2–Fe4 pairs at 2.43 Å, none of Fe3–Fe5 at 2.44 Å and all of Fe1–Fe3 at 2.45 Å) lies 113 meV per Fe higher. The list leaves out further states, from +141 up."]}}